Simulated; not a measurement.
{"formula": "TiSe", "space_group": "Pnma", "property": "shifts of the vibrations at Γ with pressure", "method": {"name": "harmonic modes at Γ, from force constants by displacements in r²SCAN, in cells with 2% less and more volume, with the shape and atoms relaxed, in the same magnetic order", "program": "The DFT code, with our own scripts for the modes and their slopes", "known_error": "In our only test on a metal, Sb, the slope was nearly twice the measured one, while in 14 insulators without moments, half of 62 measured slopes, all under 10 cm⁻¹ per GPa, were met within 0.4."}, "notes": ["A Grüneisen parameter is −d ln ν/d ln V, and a slope is that times the frequency over the bulk modulus, both at zero pressure and 0 K.", "In our tests, two codes' Grüneisen parameters differed by up to 0.15 for lines above 170 cm⁻¹, and mostly by up to 0.4 for those from 90 to 150, and none under 90 was compared. For a line near 90 cm⁻¹ that pressure softens fast, they were −5.9 and −4.4.", "The k-points can move a metal's low modes far: in our tests a denser mesh raised one by half in one metal, and made a large imaginary one real in another.", "The remaining notes are on the crystal's structure and ground state.", "A real form can lie above another if it is made at high pressure or temperature. DFT can also misrank two forms, as r²SCAN puts rutile above anatase, and hcp Co above bcc."], "caution": "Some of these results are doubtful; see the notes after them.", "structure": {"cell": {"a": 6.464, "b": 3.492, "c": 6.232}, "sites": [["Ti", "4c", 0.0057, 0.25, 0.192], ["Se", "4c", 0.217, 0.25, 0.5832]], "relaxed_in": "r²SCAN", "starting_structure": "a measured one from the Crystallography Open Database"}, "values": {"highest_mode_slope_cm-1_per_GPa": 3.3, "highest_mode_gruneisen_parameter": 1.22, "least_gruneisen_parameter_of_modes_from_50_cm-1": null, "modes": [{"frequency_cm-1": 111, "symmetry": "B1g", "allowed_in": "Raman", "gruneisen_parameter": 0.5, "slope_cm-1_per_GPa": 0.6, "kinetic_energy_and_motion": "Se 57%, Ti 43%"}, {"frequency_cm-1": 130, "symmetry": "Ag", "allowed_in": "Raman", "gruneisen_parameter": 2.1, "slope_cm-1_per_GPa": 2.6, "kinetic_energy_and_motion": "Se 88%"}, {"frequency_cm-1": 144, "symmetry": "B1u", "allowed_in": "infrared", "gruneisen_parameter": 2.3, "slope_cm-1_per_GPa": 3.1, "kinetic_energy_and_motion": "Se 80%, Ti 20%"}, {"frequency_cm-1": 154, "symmetry": "B2g", "allowed_in": "Raman", "gruneisen_parameter": 1.0, "slope_cm-1_per_GPa": 1.5, "kinetic_energy_and_motion": "Se 85%"}, {"frequency_cm-1": 156, "symmetry": "Ag", "allowed_in": "Raman", "gruneisen_parameter": 1.0, "slope_cm-1_per_GPa": 1.5, "kinetic_energy_and_motion": "Se 77%, Ti 23%"}, {"frequency_cm-1": 165, "symmetry": "B3g", "allowed_in": "Raman", "gruneisen_parameter": 1.7, "slope_cm-1_per_GPa": 2.7, "kinetic_energy_and_motion": "Se 89%"}, {"frequency_cm-1": 168, "symmetry": "Au", "allowed_in": "neither Raman nor infrared", "gruneisen_parameter": 1.7, "slope_cm-1_per_GPa": 2.6, "kinetic_energy_and_motion": "Se 89%"}, {"frequency_cm-1": 180, "symmetry": "B3u", "allowed_in": "infrared", "gruneisen_parameter": null, "slope_cm-1_per_GPa": null, "kinetic_energy_and_motion": "Se 93%"}, {"frequency_cm-1": 195, "symmetry": "B2g", "allowed_in": "Raman", "gruneisen_parameter": 1.82, "slope_cm-1_per_GPa": 3.3, "kinetic_energy_and_motion": "Se 84%, Ti 16%"}, {"frequency_cm-1": 204, "symmetry": "B3g", "allowed_in": "Raman", "gruneisen_parameter": 0.99, "slope_cm-1_per_GPa": 1.9, "kinetic_energy_and_motion": "Ti 89%"}, {"frequency_cm-1": 206, "symmetry": "B3u", "allowed_in": "infrared", "gruneisen_parameter": 2.26, "slope_cm-1_per_GPa": 4.4, "kinetic_energy_and_motion": "Ti 98%"}, {"frequency_cm-1": 221, "symmetry": "Au", "allowed_in": "neither Raman nor infrared", "gruneisen_parameter": 1.29, "slope_cm-1_per_GPa": 2.7, "kinetic_energy_and_motion": "Ti 89%"}, {"frequency_cm-1": 232, "symmetry": "B1u", "allowed_in": "infrared", "gruneisen_parameter": null, "slope_cm-1_per_GPa": null, "kinetic_energy_and_motion": "Ti 63%, Se 37%; stretches Ti–Se"}, {"frequency_cm-1": 245, "symmetry": "B2u", "allowed_in": "infrared", "gruneisen_parameter": 1.26, "slope_cm-1_per_GPa": 2.9, "kinetic_energy_and_motion": "Ti 62%, Se 38%; stretches Ti–Se"}, {"frequency_cm-1": 246, "symmetry": "B1g", "allowed_in": "Raman", "gruneisen_parameter": 1.63, "slope_cm-1_per_GPa": 3.8, "kinetic_energy_and_motion": "Ti 57%, Se 43%; stretches Ti–Se"}, {"frequency_cm-1": 261, "symmetry": "B3u", "allowed_in": "infrared", "gruneisen_parameter": null, "slope_cm-1_per_GPa": null, "kinetic_energy_and_motion": "Ti 57%, Se 43%; stretches Ti–Se"}, {"frequency_cm-1": 263, "symmetry": "Ag", "allowed_in": "Raman", "gruneisen_parameter": 1.2, "slope_cm-1_per_GPa": 3.0, "kinetic_energy_and_motion": "Ti 89%; stretches Ti–Se"}, {"frequency_cm-1": 268, "symmetry": "B2g", "allowed_in": "Raman", "gruneisen_parameter": 1.33, "slope_cm-1_per_GPa": 3.3, "kinetic_energy_and_motion": "Ti 85%"}, {"frequency_cm-1": 276, "symmetry": "Ag", "allowed_in": "Raman", "gruneisen_parameter": 1.71, "slope_cm-1_per_GPa": 4.4, "kinetic_energy_and_motion": "Ti 75%, Se 25%; stretches Ti–Se"}, {"frequency_cm-1": 279, "symmetry": "B1u", "allowed_in": "infrared", "gruneisen_parameter": null, "slope_cm-1_per_GPa": null, "kinetic_energy_and_motion": "Ti 79%, Se 21%; stretches Ti–Se"}, {"frequency_cm-1": 293, "symmetry": "B2g", "allowed_in": "Raman", "gruneisen_parameter": 1.22, "slope_cm-1_per_GPa": 3.3, "kinetic_energy_and_motion": "Ti 84%, Se 16%; stretches Ti–Se"}], "bulk_modulus_GPa": 106, "percent_change_of_axes_for_1_percent_of_volume": {"a": 0.25, "b": 0.38, "c": 0.37}}, "ground_state": {"method": "r²SCAN", "program": "dft", "energy_above_hull_meV_per_atom": 13, "magnetic_order": "antiferromagnetic"}, "notes_on_the_results": {"notes": ["The lines at 180, 232, 261 and 279 cm⁻¹ move too unevenly on the two sides to have a single slope. Squeezing and stretching give Grüneisen parameters of 2.14 and 4.13 at 180 cm⁻¹; 3.74 and −1.56 at 232 cm⁻¹; 2.55 and 5.08 at 261 cm⁻¹; 1.92 and −0.06 at 279 cm⁻¹. Any other figure for such a line is the mean of the two sides', and counts as no value.", "If it's really a metal, free electrons largely hide the infrared lines.", "A separate calculation of its harmonic spectrum, by frozen waves, found no imaginary mode at its own wavevectors.", "The remaining notes are on the crystal's structure and ground state.", "The crystal lies 13 meV per atom above another structure of this formula, one built by analogy with a form of TiS, in space group P-6m2.", "DFT often gives a metal weak moments that the real one lacks, so this one's may not be real."]}, "run_times": {"this_property": ["r²SCAN relaxation in a fixed cell, 6 runs (8 atoms, 648 k-points, spin-polarised): from 23 s (2 steps) to 58 s (4 steps) on 16 vCPUs (AMD EPYC), summing to 3.7 min.", "r²SCAN finite-difference Γ-point phonons with their ground state, 3 runs (8 atoms, 648 k-points, spin-polarised): 18 to 36 min each on 16 vCPUs (AMD EPYC), summing to 82 min.", "Together these used 23 vCPU-hours."]}}